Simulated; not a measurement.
{"formula": "RbCu2(SO4)2(OH)·H2O", "space_group": "Cm", "property": "altermagnetism and spin splitting", "method": {"name": "r²SCAN+U (U = 3 eV on Cu)", "program": "dft", "known_error": "Its classing of a given order agreed with a second analysis for all 137 antiferromagnets in our tests, and r²SCAN overstated the largest splitting by 40% in the one metal that we set against photoemission (Yang et al., arXiv:2405.12575)."}, "notes": ["These values belong to the calculated collinear order, which may well not be the real one, and another order would have others.", "The remaining notes are on the crystal's structure and ground state.", "In our tests on ten oxides and oxychlorides of divalent Cu, the gap in r²SCAN with a U missed measured ones by 0.4 eV on average, and was from 1.0 too narrow to 0.4 too wide.", "r²SCAN+U can choose the wrong magnetic order, or give one to a crystal that really has none."], "structure": {"cell": {"a": 9.046, "b": 6.3, "c": 7.844, "beta": 116.7}, "sites": [["Rb", "2a", 0.0009, 0, -0.0011], ["Cu", "4b", 0.2476, 0.2453, 0.502], ["H", "2a", 0.1978, 0, 0.7087], ["H", "2a", 0.7976, 0, 0.2841], ["H", "2a", 0.9729, 0, 0.4834], ["S", "2a", 0.428, 0, 0.223], ["S", "2a", 0.5724, 0, 0.7752], ["O", "2a", 0.1528, 0, 0.5705], ["O", "2a", 0.3212, 0, 0.3211], ["O", "2a", 0.3303, 0, 0.017], ["O", "2a", 0.6703, 0, 0.9814], ["O", "2a", 0.68, 0, 0.6779], ["O", "2a", 0.8424, 0, 0.4229], ["O", "4b", 0.0353, 0.3056, 0.2819], ["O", "4b", 0.4653, 0.1943, 0.7156]], "relaxed_in": "r²SCAN+U (U = 3 eV on Cu)", "starting_structure": "a calculated one from the Materials Project"}, "values": {"is_altermagnet": true, "largest_spin_moment_within_a_sphere_μB": 0.75, "wave_type": "d", "mean_splitting_in_the_top_1_eV_of_filled_states_eV": 0.04, "mean_splitting_in_the_bottom_1_eV_of_empty_states_eV": 0.008, "largest_splitting_in_those_filled_states_eV": 0.271, "is_clearly_below_other_sorts_of_order": false, "best_other_order_less_best_altermagnet_meV_per_magnetic_atom": 0.0}, "ground_state": {"method": "r²SCAN+U", "program": "dft", "energy_above_hull_meV_per_atom": 0, "magnetic_order": "antiferromagnetic"}, "notes_on_the_results": {"notes": ["In the calculated order, spins are opposed in all of the Cu–Cu pairs at 3.09 Å and in all at 3.21 Å. The real crystal's pattern can be another.", "It is an altermagnet, of d-wave type. No translation or inversion takes one spin's atoms to the other's, but a mirror does. So the two spins' bands are split, with a sign that changes across two surfaces through Γ. Of the orders that were searched, the best that isn't an altermagnet lies within 0.5 meV per Cu of it, which is too close to rank. That compares the best order of each sort on the structure and k-points of the search's rougher runs, and so leaves out what each gains by relaxing. The two oppose about the same shares of the near pairs of spins, so a list of orders by those shares may show them as one. An order that alternates from cell to cell is no altermagnet. For each of the 5 distinct ways to double the cell, the one that is most like this order was also run, with no atom moved from this order's own relaxed structure. The lowest of those, which alternates across the (001) planes, lies within 0.5 meV per Cu of it, which is too close to rank. The energy that is given for the best other order counts the lowest of the doubled cells too.", "The splittings leave out spin–orbit coupling, and are between each band and the same band of the other spin at its k-point. A mean splitting is over a mesh of 1,009 k-points that is skewed to keep off the planes where symmetry allows no splitting. The largest splitting found in the top 1 eV of the filled states is 0.27 eV, between −1.11 and −0.84 eV from the valence top, at the zone-boundary point k = (0.5, 0.5, 0). Bands are paired in order of energy, which understates a splitting where they cross. Here k is in the reciprocal axes of the conventional cell."]}, "run_times": {"this_property": ["r²SCAN+U single point with band energies (18 atoms, 192 k-points, bands at 504 k-points, spin-polarised): 2.0 min on 16 vCPUs (Intel Xeon).", "r²SCAN+U single point, 6 runs (spin-polarised): from 25 s to 47 s (both of those: 36 atoms, 48 k-points) on 16 vCPUs (Intel Xeon), summing to 3.5 min.", "Together these used 87 vCPU-minutes."]}}